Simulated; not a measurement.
{"title": "Selective deposition: Ni(dmap)₂ [bis(1-dimethylamino-2-propoxo)nickel] on a layer of the inhibitor SiMe₃(NMe₂) [(dimethylamino)trimethylsilane] on methylated amorphous SiO₂ (a model of SiOCH), with 2.8 Si–CH₃ and 1.4 OH per nm²", "layer": {"each_molecule_binds_by": "SiMe₃(NMe₂) + H* → SiC₃H₉* + C₂H₇N", "molecules_in_the_full_cell": 1, "molecules_per_nm2": 0.7, "note": "The layer is taken as given here, whether or not it would form and last at a process's temperature."}, "notation": "A star marks what is bound to the surface, and an inhibitor's group is written as its formula in square brackets.", "series": [{"series": "Selective deposition: Ni(dmap)₂ [bis(1-dimethylamino-2-propoxo)nickel] on a layer of SiMe₃(NMe₂) [(dimethylamino)trimethylsilane] on each surface", "what_changes": "the surface"}, {"series": "Selective deposition: each precursor on a layer of SiMe₃(NMe₂) [(dimethylamino)trimethylsilane] on methylated amorphous SiO₂ (a model of SiOCH), with 2.8 Si–CH₃ and 1.4 OH per nm²", "what_changes": "the precursor"}, {"series": "Selective deposition: Ni(dmap)₂ [bis(1-dimethylamino-2-propoxo)nickel] on a layer of each inhibitor on methylated amorphous SiO₂ (a model of SiOCH), with 2.8 Si–CH₃ and 1.4 OH per nm²", "what_changes": "the inhibitor"}], "method": {"slab": "The slab was cut from a glass that the learned potential PET-MAD-S 1.6 quenched from the melt, and that r²SCAN+rVV10 relaxed to zero stress. Its lower part is held, and the cut bonds there are capped with H or OH. That potential chose which silanols to condense, and CH₃ then took the place of four of the six OH that were left. One OH lies in the open, and the other is sheltered, on a Si that also bears a CH₃. r²SCAN+rVV10 relaxed that, and found none of a learned potential's annealed forms lower. Learned potentials proposed the layer's packing. For this record DFT relaxed all but the 34 held atoms of the slab's 121 (Si₃₀C₇H₂₈O₅₆), in a periodic cell of 12.05 by 12.04 Å at 91° (1.45 nm²) that is 30 Å high.", "dft": "Plane-wave PAW DFT, with a cutoff of 540 eV (around which the plane waves fade out), the Γ point alone, Gaussian smearing of 0.01 eV and a dipole correction. Each gas is one molecule in a box, at the same cutoff. Structures were converged on r²SCAN+rVV10's own forces, to 0.05 eV/Å, or at worst 0.1, unless a doubt says otherwise, by our optimiser, in which a learned potential only chooses the next point. Each energy is then a single point with a search for lower electronic states, magnetic ones included. The values in HSE06-D3(BJ), optB88-vdW, rev-vdW-DF2 and ωB97M-V are such single points on r²SCAN+rVV10's structures, and not those methods' own minima or saddles.", "search": "The structures were proposed by the potential PET-MAD (PET-MAD-S 1.6, learned from r²SCAN without spin), with D3(BJ) added. For binding, the whole precursor was dropped on the layer from up to 32 starts, and the lowest were briefly annealed with the layer. A reaction's own start counts as bound too, unless the potential's way in to it has a hump that would hinder it. A lower start behind such a hump is noted, or listed as a reaction if it binds by over 1.8 eV. Each search's energies count from the lowest, in DFT, of a few forms of the layer alone, among them any lower one that it had itself made. These reactions were searched, unless a note says otherwise: the sort that is fastest on the clean face and up to two others, at the roomiest places that the layer leaves, and the likeliest of a few sorts of attack on the inhibitor. For each, the precursor was lowered into the layer from up to 32 starts, held with its bonds half made, and annealed. The lowest structures were climbed to saddles, or scanned along those bonds. Where the top was low, the precursor was also drawn back out by stages, to look for a higher point on its way in. DFT then converged the best path's top and its products, but didn't follow the path between them. A saddle has a negative curvature in DFT along the reacting bonds, and may have soft unstable motions besides. Where none was reached, the top is a structure that springs held, without the springs' energy, which can lie above or below the true saddle. Where the way in has a top too, the values are for the one whose free energy at 500 K is estimated to be higher, and each rate takes whichever is higher by its own method and temperature. A second learned potential also annealed some of the best structures, and its structure is used where DFT found that clearly lower. Where that had lowered a saddle much, its products were also relaxed from there, and are given if they're clearly lower. A lower pose or path, or another reaction altogether, may exist.", "states": "All of these are r²SCAN+rVV10's, unless a key names another method. An atom's number is its place in the cell, and a bonded neighbour is any atom within about 1.3 times the sum of the covalent radii, which at a saddle can be a mere contact. Energies count from the surface before the step, with any arriving gas far away. Atoms' moments are Hirshfeld's. A slab's gap and edges are those of the whole thin slab at its k-points, surface states and underside included, so they aren't the material's own. The dipole is the whole cell's, and is positive where its positive end is on top. The room above a site is the mean distance to the inhibitors' nearest heavy atom from points 1.5, 3 and 4.5 Å above it, each counted up to 6 Å. Positions are those of the precursor and the atoms that hold it, with the vacuum along +z.", "rates": "Rates are by transition-state theory, from each named method's energies on r²SCAN+rVV10's structures, with a value for each temperature. The spread is the range of the methods' logarithms. rev-vdW-DF2 and optB88-vdW are close kin, so their agreement shows little. Gases are ideal, with their translation, rigid rotation, symmetry number and spin. Calculated vibrations are r²SCAN+rVV10's harmonic ones, of the whole molecule and of the surface's light atoms that it engages. A small imaginary one counts as real, and any under 50 cm⁻¹ is raised to that. Estimated vibrations come from a rule of ours, which turns a gas's rigid motions into soft vibrations and is fitted to calculated ones, so their prefactors are only typical ones. On 919 calculated states, most of them outside that fit, it misses the free energy's thermal part by 12% on average (about 13-fold in a rate at 280 °C), and by far more with bulky ligands, so it's shifted to match a like calculated state where there is one. For a bulky precursor that is bonded or reacting on an insulator's layer, that shift instead comes from fits of ours to how tightly its structure is held, made on about 4,000 calculated states. With each face left out in turn, they miss those states' thermal part by 5% on average (about threefold in a rate at 250 °C). They're less sure in the most crowded states, and at a top that is no saddle. Every site is taken to cover 0.2 nm², to match the calculated one, to ignore its neighbours and to trap each molecule that strikes it while it's empty. Desorption follows from that by detailed balance. “At once” marks a constant over kT/h, about 10¹³ s⁻¹, where this theory fails and no spread is given. A reaction's rate is how fast an unreacted site is converted for good, if that were its only reaction. A product can fall back until its by-product leaves, or until a further step uses it up, which is assumed to take a second. Only the time that a site spends unreacted is counted, so a rate can exceed that step's. The rate includes the wait for a molecule, so it can't exceed the collisions, and methods that all reach that limit may still differ on the barrier. Tunnelling, other conformers and a weakly bound molecule's free gliding are left out, so the spread isn't the whole error. These are single steps on an ideal face, and not rates of growth."}, "known_errors": ["This method's transition states missed our check against measurements: r²SCAN+rVV10 put 18 of 19, mostly of small molecules on silicon and metals, lower against the gas than experiments do, and was off by 0.38 eV on average (76% of their mean size, or 3.7 decades in a rate at 250 °C), and rev-vdW-DF2 by 0.30 eV (59%). A second check judged r²SCAN+rVV10's mean errors by pass marks that we fixed beforehand. Its measurements are mostly of small molecules, and its desorptions mostly of weakly bound ones, near 200 K. The 55 free-energy barriers to desorption from metals were 22% off, mostly too high, which passes, but is no better than guessing one value for all (rev-vdW-DF2 was 30% off, mostly too low, and misses). Without Au and Ag r²SCAN+rVV10's error is 32%, which would miss. The 31 on bare oxides and graphite were 18% off, which passes (rev-vdW-DF2 was 29% off, and misses). The 20 prefactors of desorption were 1.5 decades off, mostly too high, which only just passes, but is no better than guessing one value for all. The 16 free-energy barriers to a first reaction on metals were 26% off, mostly too low, which misses (rev-vdW-DF2 was 26% off, mostly too low, and misses). The 14 free-energy barriers to a layer's decomposition on metals were 51% off, mostly too high, which misses, and is no better than guessing one value for all (rev-vdW-DF2 was 50% off, and misses). The worst was four times too high, in a perfect layer that left its fragments no free site, and 3 more layers gave no value. The 10 chances that a precursor reacts at a collision were 4.2 decades off, too high in 8, which misses, and is no better than guessing one value for all (rev-vdW-DF2 was 4.0 decades off, too high in 8, and misses). About half of those references are our estimates from the dose that saturates a face, whereas the calculation is for its best site. The 12 chances that H₂ or CH₄ reacts at a collision with a metal were 1.6 decades off, too high in 12, which passes (rev-vdW-DF2 was 1.0 decades off, too high in 10, and passes). The 43 full layers' densities were 27% off, which misses. On metals the outcome was right for 42 of 43 molecules that react on heating, and 18 of 27 that leave whole, which misses. Another 5 of its slowest cases hadn't ended. No rate was checked for a precursor of Mo, Ru or Hf, on a native oxide, or for any precursor on a layer.", "The layer is one packing in a small periodic cell, on an ideal slab, and a missing molecule repeats in every cell. A real layer has a range of gaps, and boundaries and dirt, and can spread aside to make room. A co-reactant can also change it, as by hydrolysing a silane's remaining ligands. So these numbers don't say whether a real film grows. No barrier in a layer has been checked against a measurement.", "Forty cases on layers were searched again, from another seed and with twice the effort. In r²SCAN+rVV10, 76 bound states moved by 0.06 eV on average (5% of the binding), and three were lower by 0.2 to 0.9 eV. 126 reactions' tops moved by 0.15 eV (13% of their mean distance from the gas's level): 12 were lower by 0.2 to 1.3 eV, and 14 higher by 0.2 to 1.0. So the fastest rate at 250 °C moved over a hundredfold on 17 of 75 faces. Both searches share their potentials and their rules for sites, and can miss the same path.", "Outside the rates, energies are electronic ones, extrapolated to no smearing, with no zero-point, thermal or entropy terms and no spin–orbit coupling. They hold for this slab and coverage, and the slab's size wasn't varied for this case.", "These are calculated steps on ideal slabs, and no forecast of whether or where a film grows, even where the methods agree. A rule that we built on such steps called 22 of 50 published cases of selective deposition rightly (44%), where always saying “no selectivity” gets 25.", "The SiOCH slab may not be in its lowest form. "], "doubts": ["This is one patch of 1.5 nm² of one glass, whose sites differ from each other and from other patches'. It has strained small rings, and hollows about 5 Å deep. Its methyls are all on top, where a real low-k film also has them inside, and often pores."], "on_the_full_layer": {"the_layer_alone": {"room_above_the_roomiest_site_Å": 6.0, "gap_eV": {"r²SCAN+rVV10": 5.81, "HSE06-D3(BJ)": 6.68}, "band_edges_from_the_vacuum_eV": {"r²SCAN+rVV10": {"highest_filled": -7.05, "lowest_empty": -1.24}, "HSE06-D3(BJ)": {"highest_filled": -7.72, "lowest_empty": -1.04}}, "dipole_e_Å": 0.0}, "binding": {"value": {"quantity": "adsorption energy of the whole precursor, which is negative where it binds", "eV": {"r²SCAN+rVV10": -0.89, "HSE06-D3(BJ)": -0.97, "optB88-vdW": -1.2, "rev-vdW-DF2": -0.79, "ωB97M-V": -1.01}, "agreement": "The slab's 5 methods with dispersion agree on the sign, and span 0.41 eV, or 46% of r²SCAN+rVV10's value."}, "held_by": "no bond or hydrogen bond, going by distances", "shortest_distances_Å": {"its Ni to the face's H": 2.52}, "height_of_its_Ni_above_the_undisturbed_layer's_highest_heavy_atom_Å": 0.2, "bader_charge_of_the_bound_molecule_e": 0.03}, "reactions": [{"sort": "exchange of its dmap with the face's O–H", "equation": "O–H* + Ni(dmap)₂ → O–Ni(dmap)* + Hdmap"}, {"sort": "an attack across the Si–O bond that anchors the inhibitor", "equation": "O–[C₃H₉Si]* + Ni(dmap)₂ → O–Ni(dmap)* + [C₃H₉Si]dmap"}], "rates": {"celsius": [150, 250, 350], "gas_pressure_Pa": 10, "log10_collisions_with_a_site_per_second": [4.2, 4.2, 4.1], "the_whole_molecule": {"vibrations": "estimated", "entropy_of_adsorption_J_per_mol_K_at_250_C_and_1_bar": -212, "desorption": {"log10_prefactor_per_second_at_250_C": 19.0, "arrhenius_activation_energy_eV_at_250_C": {"r²SCAN+rVV10": 0.78, "rev-vdW-DF2": 0.68, "optB88-vdW": 1.08, "HSE06-D3(BJ)": 0.86, "ωB97M-V": 0.89}, "log10_rate_constant_per_second": {"r²SCAN+rVV10": [9.7, 11.5, 12.7], "rev-vdW-DF2": [10.9, 12.5, "at once"], "optB88-vdW": [6.1, 8.6, 10.2], "HSE06-D3(BJ)": [8.7, 10.7, 12.0], "ωB97M-V": [8.3, 10.4, 11.8], "spread": [4.8, 3.9, null]}}, "log10_share_of_sites_taken_if_it_did_not_react": {"r²SCAN+rVV10": [-5.5, -7.3, -8.6], "rev-vdW-DF2": [-6.7, -8.3, -9.4], "optB88-vdW": [-1.9, -4.4, -6.1], "HSE06-D3(BJ)": [-4.5, -6.6, -7.9], "ωB97M-V": [-4.2, -6.3, -7.7], "spread": [4.8, 3.9, 3.3]}}, "reactions": [{"equation": "O–H* + Ni(dmap)₂ → O–Ni(dmap)* + Hdmap"}, {"equation": "O–[C₃H₉Si]* + Ni(dmap)₂ → O–Ni(dmap)* + [C₃H₉Si]dmap, where the inhibitor's group is in square brackets", "vibrations": "estimated", "over_its_transition_state_from_the_bound_molecule": {"log10_prefactor_per_second_at_250_C": 12.7, "log10_rate_constant_per_second": {"r²SCAN+rVV10": [-14.1, -9.0, -5.5], "rev-vdW-DF2": [-15.0, -9.7, -6.1], "optB88-vdW": [-15.3, -10.0, -6.3], "HSE06-D3(BJ)": [-14.8, -9.5, -6.0], "ωB97M-V": [-11.8, -7.2, -4.0], "spread": [3.5, 2.8, 2.3]}}, "log10_rate_per_site_per_second_if_it_were_the_only_reaction": {"r²SCAN+rVV10": [-19.6, -16.3, -14.1], "rev-vdW-DF2": [-21.7, -18.1, -15.5], "optB88-vdW": [-17.2, -14.4, -12.4], "HSE06-D3(BJ)": [-19.3, -16.1, -13.9], "ωB97M-V": [-16.0, -13.4, -11.6], "spread": [5.7, 4.7, 3.9]}}]}}, "run_times": ["annealing of the layer with the learned potential PET-MAD and D3(BJ) (121 atoms): 353 s on 16 vCPUs (AMD EPYC).", "search for the precursor's poses on the layer with the learned potential PET-MAD and D3(BJ) (160 atoms): 1,151 s on 16 vCPUs (AMD EPYC).", "search for the precursor's reaction in the layer with the learned potential PET-MAD and D3(BJ), 2 runs (160 atoms): 3,035 to 3,605 s each on 16 vCPUs (AMD EPYC).", "r²SCAN+rVV10 relaxation of a molecule in the DFT code, with the learned potential PET-MAD choosing the steps, 2 runs (32 to 39 atoms): 140 to 150 s each on 16 vCPUs (Intel Xeon).", "r²SCAN+rVV10 single point of a molecule in the DFT code, with a search for lower electronic states, 2 runs (32 to 39 atoms): 70 to 116 s each on 16 vCPUs (AMD EPYC, Intel Xeon).", "r²SCAN+rVV10 relaxation, with the learned potential PET-MAD choosing the steps, 14 runs (121 to 160 atoms): 27 to 217 s each on 16 vCPUs (AMD EPYC, Intel Xeon).", "anneals by molecular dynamics, and relaxations with a learned potential, and not DFT, 3 runs (160 atoms): 52 to 148 s each on one shared H100.", "r²SCAN+rVV10 single point, with a search for lower electronic states, 10 runs (121 to 160 atoms): 78 to 1,726 s each on 16 vCPUs (AMD EPYC, Intel Xeon).", "r²SCAN+rVV10 search for a saddle in the DFT code, with the learned potential PET-MAD choosing the steps, 5 runs (160 atoms): 169 to 1,039 s each on 16 vCPUs (AMD EPYC, Intel Xeon).", "r²SCAN+rVV10 relaxation of a molecule in the DFT code, with the learned potential PET-MAD choosing the steps, 2 runs (20 to 32 atoms): 85 to 118 s each on 8 vCPUs (Intel Xeon).", "r²SCAN+rVV10 single point of a molecule in the DFT code, with a search for lower electronic states, 2 runs (20 to 32 atoms): 90 to 108 s each on 8 vCPUs (Intel Xeon).", "search for a free molecule's chelates with the learned potential PET-MAD and D3(BJ), 2 runs (32 atoms): 74 to 76 s each on 8 vCPUs (AMD EPYC).", "rev-vdW-DF2 single point, with a search for lower electronic states (121 atoms): 50 s on 16 vCPUs (AMD EPYC).", "optB88-vdW single point, with a search for lower electronic states (121 atoms): 70 s on 16 vCPUs (AMD EPYC).", "HSE06-D3(BJ) single point, with a search for lower electronic states (121 atoms): 13 s on one H200.", "ωB97M-V single point, with a search for lower electronic states (121 atoms): 31 s on one H200.", "rev-vdW-DF2 single point of a molecule in the DFT code, with a search for lower electronic states (39 atoms): 187 s on 16 vCPUs (Intel Xeon).", "optB88-vdW single point of a molecule in the DFT code, with a search for lower electronic states (39 atoms): 113 s on 16 vCPUs (Intel Xeon).", "HSE06-D3(BJ) single point of a molecule in the DFT code, with a search for lower electronic states, 2 runs (32 to 39 atoms): 34 to 344 s each on 16 vCPUs (AMD EPYC).", "ωB97M-V single point of a molecule in the DFT code, with a search for lower electronic states, 2 runs (32 to 39 atoms): 139 to 1,740 s each on 16 vCPUs (Intel Xeon).", "rev-vdW-DF2 single point of a molecule in the DFT code, with a search for lower electronic states, 2 runs (20 to 32 atoms): 29 to 69 s each on 8 vCPUs (AMD EPYC, Intel Xeon).", "optB88-vdW single point of a molecule in the DFT code, with a search for lower electronic states, 2 runs (20 to 32 atoms): 29 to 63 s each on 8 vCPUs (AMD EPYC, Intel Xeon).", "HSE06-D3(BJ) single point of a molecule in the DFT code, with a search for lower electronic states (20 atoms): 110 s on 8 vCPUs (Intel Xeon).", "ωB97M-V single point of a molecule in the DFT code, with a search for lower electronic states (20 atoms): 221 s on 8 vCPUs (Intel Xeon).", "rev-vdW-DF2 single points on 7 structures in the DFT code, with a search for lower electronic states (160 atoms): 558 s on 16 vCPUs (AMD EPYC).", "optB88-vdW single points on 7 structures in the DFT code, with a search for lower electronic states (160 atoms): 1,774 s on 16 vCPUs (Intel Xeon).", "HSE06-D3(BJ) single points on 7 structures in the DFT code, with a search for lower electronic states (160 atoms): 4,986 s on 16 vCPUs (AMD EPYC).", "a run of the DFT code that needed more memory (160 atoms): 1,210 s on 16 vCPUs (AMD EPYC).", "ωB97M-V single points on 7 structures in the DFT code, with a search for lower electronic states (160 atoms): 25,986 s on 32 vCPUs (Intel Xeon).", "r²SCAN+rVV10 force constants by finite differences in the DFT code, 5 runs (39 to 160 atoms): 110 to 5,017 s each on 16 vCPUs (AMD EPYC, Intel Xeon)."]}